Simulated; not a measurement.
{"formula": "Ca3(SO4)3·2H2O", "space_group": "C2", "property": "Bader charges", "method": {"name": "r²SCAN, with Bader's analysis of the density", "program": "our DFT code", "known_error": "In our tests on over 100 crystals, our DFT code's and VASP's mean charges of an element differed by 0.01 e in the median, and by about 0.3 e at most, in perchlorates, where our DFT code's match a calculation with all the electrons."}, "notes": ["Sites are numbered by element in the order of the structure's list, and are given only where an element's atoms differ by 0.05 e or more.", "A Bader charge is not an oxidation state: in a salt it's usually smaller, and in an alloy it also counts how the atoms share the space.", "Our own script averages the atoms' charges, and gives any maximum of the density on a bond between two like atoms of a non-metal or metalloid to those atoms.", "The remaining notes are on the crystal's structure and ground state.", "The gap in r²SCAN is typically 20 to 30% too narrow, by our tests."], "values": {"mean_charges_e": {"Ca": 1.7, "H": 0.61, "S": 4.09, "O": -1.42}, "charges_of_unlike_sites_e": {"O1": -1.23, "O2": -1.45, "O3": -1.44, "O4": -1.45, "O5": -1.45, "O6": -1.44, "O7": -1.45}, "mean_basin_volumes_Å3": {"Ca": 11.9, "H": 1.9, "S": 3.4, "O": 15.0}}, "structure": {"cell": {"a": 11.903, "b": 6.993, "c": 6.344, "beta": 90.98}, "sites": [["Ca", "2a", 0, 0, 0], ["Ca", "4c", 0.2181, 0.6662, 0.3273], ["H", "4c", 0.008, 0.3829, 0.324], ["H", "4c", 0.0127, 0.5591, 0.8133], ["S", "2b", 0, 0.011, 0.5], ["S", "4c", 0.2234, 0.6744, 0.826], ["O", "4c", 0.0465, 0.4873, 0.2567], ["O", "4c", 0.0642, 0.8922, 0.352], ["O", "4c", 0.0745, 0.1334, 0.6327], ["O", "4c", 0.1244, 0.7289, 0.9535], ["O", "4c", 0.1822, 0.1472, 0.0216], ["O", "4c", 0.2006, 0.4985, 0.7049], ["O", "4c", 0.2468, 0.8262, 0.6714]], "relaxed_in": "r²SCAN", "starting_structure": "a calculated one from the Open Quantum Materials Database"}, "ground_state": {"method": "r²SCAN", "program": "our DFT code", "energy_above_hull_meV_per_atom": 17, "magnetic_order": "none"}, "run_times": {"this_property": ["Our DFT code, r²SCAN single point with Bader charges (24 atoms, 144 k-points): 22 s on 16 vCPUs (Intel Xeon)."]}}